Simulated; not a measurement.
{"formula": "Nb2Co2Al", "space_group": "P4/mbm", "property": "magnetic ground state among collinear orders", "method": {"name": "r²SCAN", "program": "dft", "known_error": "On metals of V to Ni other than oxides and halides in our tests, it told rightly whether a magnet has a net moment or is an antiferromagnet in 82 of 96, made strong magnets' net moments 14% too large on average, and gave moments to 13 of 22 that have no magnetic order. Its competing phases and elements may have used any of our builds. Put on one zero, their energies agreed within 0.13 meV per atom in nine of ten, but about one magnetic run in fifty ended in another state."}, "notes": ["The moments are spins alone, and a site's is that within a sphere whose radius is about 0.4 of its atom's shortest bond.", "r²SCAN puts the magnetic metals Cr, Fe and Co too low in energy beside many of their compounds, so one that has been made can seem unstable, most of all where that element is among its competing phases.", "Plain r²SCAN's moments in the antiferromagnetic metals that we tested were about right where the measured ones are large, but 1 to 2 μB too high where those are about 2 μB or less. Plain r²SCAN also gives moments, small or large, to many metals that have no magnetic order."], "caution": "Some of these results are doubtful; see the notes after them.", "values": {"magnetic_order": "antiferromagnetic", "kind_of_order_is_decided_in_this_method": true, "net_moment_μB_per_formula_unit": 0.0, "site_moments_μB": {"Co": [0.97, -0.97]}, "list_of_orders": [{"order": "the ground state's order (spins opposed in none of the Co–Co pairs at 2.47 Å, none at 3.06 Å, all at 3.81 Å and none at 5.38 Å)", "energy_meV_per_magnetic_atom": -35}, {"order": "spins opposed in all of the Co–Co pairs at 2.47 Å, none at 3.06 Å, half at 3.81 Å and all at 5.38 Å", "energy_meV_per_magnetic_atom": -26}, {"order": "spins opposed in all of the Co–Co pairs at 2.47 Å, none at 3.06 Å, half at 3.81 Å and none at 5.38 Å", "energy_meV_per_magnetic_atom": -23}, {"order": "spins opposed in half of the Co–Co pairs at 2.47 Å, none at 3.06 Å, half at 3.81 Å and half at 5.38 Å (0.6 to 0.9 μB on Co)", "energy_meV_per_magnetic_atom": -20}, {"order": "parallel spins (0.4 μB on Co)", "energy_meV_per_magnetic_atom": 0}]}, "structure": {"cell": {"a": 6.853, "c": 3.089}, "sites": [["Nb", "4g", 0.1713, 0.6713, 0], ["Co", "4h", 0.3706, 0.8706, 0.5], ["Al", "2b", 0, 0, 0.5]], "relaxed_in": "r²SCAN", "starting_structure": "a calculated one from the Alexandria database"}, "ground_state": {"method": "r²SCAN", "program": "dft", "energy_above_hull_meV_per_atom": 154}, "notes_on_the_results": {"notes": ["By their coarse meshes of k-points, the list's energies can be several meV off.", "Spins are parallel out to 3.09 Å, and opposed in all of the Co–Co pairs at 3.80 Å and in none at 3.98 Å. The spins form (100) layers 1.8 Å apart, two up and two down.", "This is the lowest state found from 13 collinear starts. The list's distances and energies, per Co, are from rougher runs with fewer k-points, on the structure relaxed from parallel spins. With the two compared states relaxed and with the full k-points, this state lies 41 meV per Co below parallel spins. The list leaves out further states, from −9.2 up."]}}